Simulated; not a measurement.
{"formula": "Pt3Cu2In", "space_group": "Cmmm", "property": "orbital make-up of the electronic states", "method": {"name": "r²SCAN, with Löwdin's projections of the states", "program": "our DFT code", "known_error": "In our tests on 61 crystals, our DFT code and VASP agreed within 0.05 eV on a centre and 1 point on a share nine times in ten, but another choice of orbitals often changes a share by 10 to 60% of itself, and typically moves a centre by 0.1 eV, or by 0.3 for an early metal's d and 0.7 for a metal's p."}, "notes": ["Our DFT code projects the states on free atoms' orbitals, made orthogonal by Löwdin's method, and our own script averages over energy, so counts and shares are approximate.", "A shell's centre is the mean energy of the middle 80% of its filled states, over all its element's atoms, and its marks are the means around their 10% and 90% points. Its count includes its share of the bonds, so a formally empty shell has one too.", "Energies are from the Fermi level, and states are counted down to −12 eV, or −17 for In 5s and In 5p. A shell may have gaps between its marks, so its centre is a mean and needn't be a level. Weight in a distant band can pull a mark far out, and the centre too.", "Densities of states are of both spins, and are converged to about 5%, except beside narrow peaks and in dips. Those at the Fermi level are averaged over about 0.1 eV, so beside a steep edge they take in its tail.", "The rest of the states lies in shells that aren't named, such as most elements' outer s, or in no orbital, as between the atoms. Most metals' empty p shells aren't projected on, so their neighbours' counts and shares take in part of that weight.", "These states are calculated without spin–orbit coupling, which would split In 5p and Pt 5d."], "values": {"filled_shells": {"Pt 5d": {"electrons_per_atom": 9.1, "centre_eV": -3.13, "lower_mark_eV": -5.3, "upper_mark_eV": -1.0}, "Cu 3d": {"electrons_per_atom": 9.7, "centre_eV": -2.39, "lower_mark_eV": -4.2, "upper_mark_eV": -1.0}, "In 5s": {"electrons_per_atom": 1.1, "centre_eV": -6.82, "lower_mark_eV": -9.6, "upper_mark_eV": -1.8}, "In 5p": {"electrons_per_atom": 2.2, "centre_eV": -4.57, "lower_mark_eV": -8.0, "upper_mark_eV": -1.2}}, "states_at_the_fermi_level_per_eV_per_atom": 0.32, "mean_states_per_eV_per_atom_in_ranges_from_the_fermi_level": {"−1.5 to 0 eV": 1.15, "−0.3 to 0 eV": 0.37, "0 to 0.3 eV": 0.31, "0 to 1.5 eV": 0.26}, "shares_at_the_fermi_level_percent": {"Pt 5d": 47, "Cu 3d": 19, "In 5p": 11, "In 5s": 3, "the rest": 20}, "states_at_the_fermi_level_per_eV_per_atom_of_its_element": {"Pt 5d": 0.3, "Cu 3d": 0.18, "In 5s": 0.052, "In 5p": 0.21}}, "structure": {"cell": {"a": 4.061, "b": 12.159, "c": 7.155}, "sites": [["Pt", "4k", 0, 0, 0.2262], ["Pt", "8n", 0, 0.3346, 0.237], ["Cu", "2b", 0.5, 0, 0], ["Cu", "2c", 0.5, 0, 0.5], ["Cu", "4i", 0, 0.17, 0], ["In", "4j", 0, 0.1556, 0.5]], "relaxed_in": "r²SCAN", "starting_structure": "a calculated one from the Alexandria database"}, "ground_state": {"method": "r²SCAN", "program": "our DFT code", "energy_above_hull_meV_per_atom": 17, "magnetic_order": "none"}, "notes_on_the_results": {"notes": ["Within 1.5 eV of the Fermi level the density of states, per eV and atom and averaged over about 0.1 eV, is highest (1.95) at the lower end of that range. Within 1.5 eV of the Fermi level it is lowest (0.22) at +0.65 eV."]}, "run_times": {"this_property": ["Our DFT code, r²SCAN single point with density of states (12 atoms, 405 k-points, 2,601-point k-mesh for the density of states): 46 s on 16 vCPUs (AMD EPYC)."]}}